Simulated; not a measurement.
{"formula": "Cu2Ga2SeS3", "space_group": "C2", "property": "Pockels effect", "method": {"name": "r²SCAN perturbation theory for χ⁽²⁾, the Raman tensors, the Born charges and the vibrations at Γ, in a clamped cell at 0 K and at low optical frequency", "program": "The DFT code, with our own scripts for combining those by Veithen, Gonze and Ghosez's formula", "known_error": "In our tests on three crystals whose gaps in r²SCAN are under 1.5 eV, CdSe's r was 0.9 times the measured one, GaAs's 1.4 times, and CuCl's had the wrong sign."}, "notes": ["r is in Voigt's notation, with x along a, y along b and z normal to both. Symmetry gives the entries that aren't listed, and all change sign in the inverted crystal.", "Each largest value is over all polarisations of the light and directions of the field. The field's sense, which isn't given, is the one that makes r positive, and its parts' signs follow that.", "A field E changes the refractive index n by −n³rE/2.", "The electrons' and the ions' parts are given for the six largest entries only.", "The remaining notes are on the crystal's structure and ground state.", "r²SCAN puts Cu's and Ag's filled d levels too high, so such a compound's gap is typically 0.6 to 1.1 eV too narrow, and can close."], "caution": "Some of these results are doubtful; see the notes after them.", "structure": {"cell": {"a": 11.927, "b": 5.38, "c": 5.398, "beta": 116.68}, "sites": [["Cu", "4c", 0.1324, 0, 0.868], ["Ga", "4c", 0.1267, 0.4803, 0.3825], ["Se", "2a", 0, 0.7442, 0], ["S", "2b", 0, 0.2351, 0.5], ["S", "4c", 0.2498, 0.2353, 0.2522]], "relaxed_in": "r²SCAN", "starting_structure": "a calculated one from the Open Quantum Materials Database"}, "values": {"largest_r_pm_per_V": 3.08, "largest_n3r_pm_per_V": 68.5, "largest_n3r_over_the_permittivity_along_the_field_pm_per_V": 6.66, "of_the_largest_r": {"light_polarised": "at θ = 43° from z and φ = 64° from x", "field": "at θ = 41° from z and φ = 65° from x", "electrons_part_pm_per_V": 2.26, "ions_part_pm_per_V": 0.82, "clamped_permittivity_along_the_field": 10.3, "vibrations_that_give_most": [{"frequency_cm-1": 312, "part_pm_per_V": 0.52, "kinetic_energy": "83% on S and 16% on Ga"}, {"frequency_cm-1": 268, "part_pm_per_V": 0.45, "kinetic_energy": "71% on S, 14% on Cu and 11% on Se"}, {"frequency_cm-1": 241, "part_pm_per_V": -0.38, "kinetic_energy": "46% on Ga, 42% on Se and 11% on S"}]}, "r_pm_per_V": {"r43": -1.97, "r32": -1.94, "r63": -1.54, "r52": -1.5, "r41": -1.43, "r12": 1.41, "r61": 1.14, "r22": -0.67}, "electrons_parts_pm_per_V": {"r43": -1.41, "r32": -1.39, "r63": -1.03, "r52": -1.02, "r41": -1.02, "r12": 0.62}, "ions_parts_pm_per_V": {"r43": -0.57, "r32": -0.55, "r63": -0.52, "r52": -0.48, "r41": -0.41, "r12": 0.79}, "refractive_indices_for_light_polarised": {"at θ = 71° from z and φ = 180° from x": 2.79, "along b": 2.805, "at θ = 19° from z and φ = 0° from x": 2.817}}, "ground_state": {"method": "r²SCAN", "program": "dft", "energy_above_hull_meV_per_atom": 5, "magnetic_order": "none"}, "notes_on_the_results": {"notes": ["The electrons' response keeps r²SCAN's own gap, which is about 1.1 eV on its k-mesh, though a mesh can miss the band edges. The cell is clamped, as above its acoustic resonances, so the part that a piezoelectric strain adds is left out.", "The product n³r is largest for about the same light and field as r.", "The ratio of n³r to the clamped permittivity along the field is largest for about the same light and field as r.", "The k-points, the basis and the real-space grids leave an error of up to about 9% of the largest entry of χ⁽²⁾ or of the Raman tensors. That is the program's own bound, whose part from the k-points was 2 to 25 times the true error in our tests. Where copper's 3d shell is filled, it lies too high in r²SCAN, which tends to make the gap far too narrow, so the electrons' response may be several times too large."]}, "run_times": {"this_property": ["r²SCAN DFPT Raman tensors and χ⁽²⁾ with their ground state (8 atoms, 5×5×5 k-mesh, 8×8×8 k-mesh for the field's response in a reduced basis): 25 min on 16 vCPUs (AMD EPYC).", "r²SCAN DFPT Γ-point phonons, permittivity and Born charges with their ground state (8 atoms, 128 k-points, 640-point k-mesh for the field's response in a reduced basis): 7.9 min on 16 vCPUs (AMD EPYC).", "Together these used 8.7 vCPU-hours."]}}